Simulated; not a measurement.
{"kind": "the pinning of a ferroelectric domain wall by a point defect", "material": "Hf₀.₅Zr₀.₅O₂ (ordered, in planes that alternate along c)", "phase": "the polar orthorhombic phase (Pca2₁), with its long axis a, its polar and spacer layers of oxygen stacked along b, and its polar axis c. Its non-polar parent is taken as the cubic fluorite", "condition": "a bulk crystal strained across its polar axis, by −1% in both directions, with c relaxed, as in a film", "wall": "180° wall on (010), with the tetragonal pattern kept and the polar layers in register", "domains": "B is A under the operation (−a,b,−c) about a cation's site of the cubic fluorite. The tetragonal pattern is the oxygen columns' alternating shift along a.", "route": "As the wall moves, each oxygen stays within its own tetrahedron of cations.", "defect": "Zr in place of Hf, neutral", "site": "at (0, 0, 0) of the non-polar parent's cell", "method": "Plane-wave PAW DFT at 0 K, with no applied field and no zero-point energy, in our DFT code, whose builds are named with the runs below. The main method is r²SCAN+rVV10, on whose forces the structures were relaxed. The periodic cell has 216 sites and two walls, and is 45 Å long. Its vectors are held at the clean cell's, midway through a step. The defect repeats every 7.3 Å along the wall, one to 53 Å², and every energy is for that area. One wall was put at 4 places, 5.0 Å apart. At each, the defect began on its own site, wherever the switching had carried that, and its diffusion wasn't searched. Deep in a domain the defect lies 13.8 Å or more from either wall. Each time DFT relaxed it, the learned potential PET-MAD then relaxed 11 shaken copies, and DFT tried the lowest other forms that it found, and those from the wall's other places, if any. PET-MAD also relaxed up to 8 starts each time with one nearby oxygen moved by about 1 Å. DFT tried up to three low forms from those, and any like forms from the other places, short of a hop, which lowered none of the structures. A wall's stated distance leaves out any slide or lean of under a fifth of a step. At its lowest place, the host's moves and any empty site count from a clean cell whose wall lies only about there, which can shift them by 0.1 Å or more. A climbing elastic band joins each place to the next. It began on the clean wall's path, and on another too where PET-MAD found a lower one from other orders of the moving rows. The values in r²SCAN, PBEsol, LDA and HSE06 are single points on the main method's structures, stretched to each one's own lattice, which tend to agree better than separate relaxations would. At this wall the LDA can favour the form halfway through a step, where it usually has no point. So its barriers, which count from a band's ends, can lie far under its highest climbs, as they did by 21 to 69% in three alloys that are rich in Zr. Our DFT code's energies are on a shifted 2×2×1 k-mesh, at a cutoff of 540 eV (510 in HSE06). Its search for lower electronic states was on for each of those points, which were closed shells, without spin.", "numerical_checks": "For 55 cases in AlN, GaN and ZnO, a cell of 1.5 or 2 times the area, with longer columns, changed 54 bindings by 0.012 eV on average (7% of their mean size, and 0.15 eV at most, though some under 0.04 eV rose by half or more), and one by 0.22 eV, or 46% (GaN's N vacancy with a charge of +3, which took another form in the wider cell). But the barrier through the defect, less the clean wall's, fell in 46 of the 47 that have one, on average by about 100% of its mean size, and in nine enough to change its sign. For three defects in PbTiO₃, at 2.25 times the area, those two changes were 27% and 87%. For six at HfO₂'s Pbca wall, at twice the area, they were 7% and 104%, and for a charged vacancy the second changed sign. At another of HfO₂'s (010) walls three bindings fell by 8 to 38%, most for a charged vacancy that had held the wall partway through a step. So barriers, and such bindings, hold only for the cell that is named. Other walls of fluorites, and the niobates, hadn't been compared so. In 16 cases VASP's bindings on the same structures differed by 4% on average. Three times as many shaken copies changed none of 15 defects in AlN, HfO₂ and PbTiO₃ by over 1 meV, but shakes can miss a lower form altogether. Only fluorites can have had such starts, and the method says if they did. ", "series": ["The 180° wall on (010), with the tetragonal pattern kept and the polar layers in register, moving so that each oxygen stays within its own tetrahedron of cations, in Hf₀.₅Zr₀.₅O₂ (ordered, in planes that alternate along c), a bulk crystal strained across its polar axis, by −1% in both directions, with c relaxed, as in a film, with a defect at (0, 0, 0) of the non-polar parent's cell, in a supercell of 216 sites, changing the defect", "The 180° wall on (010), with the tetragonal pattern kept and the polar layers in register, moving so that each oxygen stays within its own tetrahedron of cations, in Hf₀.₅Zr₀.₅O₂ (ordered, in planes that alternate along c), with Zr in place of Hf, neutral, at (0, 0, 0) of the non-polar parent's cell, changing the biaxial strain"], "lab_check": "No measured wall energy, barrier or binding energy was found for HfO₂ or ZrO₂, so these values are unchecked. Of the first twelve 180° walls calculated in Hf₀.₅Zr₀.₅O₂, the main method's lowest is the one that is locally Pbca, which is the one that has been imaged (PMC8814215). That is a weak test, since earlier calculations agree. A preprint's line scans find more La at two of HfO₂'s walls than in the domains (arXiv:2603.15041), and our mark, set beforehand, was that La paired with a vacancy binds by over 0.05 eV at more than half of the walls. It does so at four of the six that were calculated, one of them by only 0.07 eV, and the other two give no binding, since the vacancy hops. That too is weak, as it tests only a sign, and our rule for telling a hop was settled after those runs.", "frame": "The wall lies in the xy plane, with the domain A above it and B below, and a step moves it upwards, so that B grows. From the non-polar parent, A's cations are shifted against its anions towards +x, and B's towards −x, and at a 90° wall both towards +z as well. A row is a line of atoms along x.", "meanings": "The binding energy is how far the lowest of the wall's places lies below the defect deep in the domain that it prefers. It's about zero or negative for a defect that repels the wall. The highest climb is the largest rise from any place to a later one as the wall passes, where steps beyond those calculated are taken to have the clean barrier.", "binding_energy_eV": {"r²SCAN+rVV10": 0.028, "r²SCAN": 0.026, "PBEsol": 0.024, "LDA": 0.03, "HSE06": 0.021}, "energy_deep_in_B_less_that_deep_in_A_eV": {"r²SCAN+rVV10": 0.0, "r²SCAN": 0.0, "PBEsol": 0.0, "LDA": 0.0, "HSE06": 0.001}, "clean_wall's_barrier_eV": {"r²SCAN+rVV10": 0.097, "r²SCAN": 0.116, "PBEsol": 0.08, "LDA": 0.025, "HSE06": 0.094}, "barrier_of_the_step_through_the_defect_upwards_and_downwards_eV": {"r²SCAN+rVV10": [0.062, 0.1], "r²SCAN": [0.076, 0.109], "PBEsol": [0.053, 0.083], "LDA": [0.008, 0.048], "HSE06": [0.062, 0.082]}, "highest_climb_to_pass_the_defect_upwards_and_downwards_eV": {"r²SCAN+rVV10": [0.125, 0.132], "r²SCAN": [0.143, 0.148], "PBEsol": [0.104, 0.109], "LDA": [0.055, 0.063], "HSE06": [0.116, 0.115]}, "agreement": "The methods agree on the sign of the defect's binding energy to the wall, and span 30% of the largest value. The methods include one that is about zero for the barrier of the step through the defect, as the mean of its two directions, less the clean wall's, and span 112% of the largest value. The methods agree on the sign of the highest climb to pass the defect, in the harder direction, less the clean wall's barrier, and span 42% of the largest value.", "as_the_wall_passes": {"states": ["defect deep in A", "wall 8.8 Å below the defect", "top of band 1", "wall 3.7 Å below the defect", "top of band 2", "wall 1.3 Å above the defect", "top of band 3", "wall 6.2 Å above the defect", "defect deep in B"], "energies_eV": {"r²SCAN+rVV10": [0.0, 0.001, 0.104, 0.009, 0.071, -0.028, 0.081, -0.004, 0.0], "r²SCAN": [0.0, 0.001, 0.122, 0.007, 0.083, -0.026, 0.1, -0.004, 0.0], "PBEsol": [0.0, 0.001, 0.085, 0.006, 0.059, -0.024, 0.066, -0.003, 0.0], "LDA": [0.0, 0.001, 0.032, 0.009, 0.017, -0.031, 0.012, -0.004, 0.0], "HSE06": [0.0, 0.001, 0.094, -0.001, 0.061, -0.021, 0.081, -0.003, 0.001]}}, "in_r²SCAN+rVV10": {"clean_wall_energy_mJ_per_m2": 410, "single_domain": {"lattice_Å": {"a": 5.198, "b": 4.989, "c": 5.096}, "tensile_stress_GPa": {"a": -5.0, "b": -4.9, "c": 0.0}, "change_of_polarisation_as_the_wall_passes_by_Berry_phases_µC_per_cm2": 114.2}, "deep_in_A": {"Zr in place of Hf": {"distances_to_the_nearest_counter_ions_Å": [2.03, 2.12, 2.12, 2.15, 2.17, 2.21, 2.24, 3.28], "Bader_charge": 2.69}, "furthest_move_of_a_host_atom": "O, by 0.02 Å"}, "deep_in_B": {"Zr in place of Hf": {"distances_to_the_nearest_counter_ions_Å": [2.03, 2.12, 2.12, 2.15, 2.17, 2.21, 2.24, 3.28], "Bader_charge": 2.69}, "furthest_move_of_a_host_atom": "O, by 0.02 Å"}, "at_the_lowest_of_the_wall's_places": {"Zr in place of Hf": {"distances_to_the_nearest_counter_ions_Å": [2.03, 2.06, 2.11, 2.11, 2.21, 2.26, 2.34, 2.96], "Bader_charge": 2.69}, "furthest_move_of_a_host_atom": "O, by 0.05 Å"}}, "from_the_last_filled_level_to_the_first_empty_one_on_the_k-mesh_deep_in_A_deep_in_B_and_at_the_lowest_place_eV": {"r²SCAN+rVV10": [4.51, 4.51, 4.51], "HSE06": [5.62, 5.62, 5.62], "with_the_walls_and_no_defect": {"r²SCAN+rVV10": 4.53, "HSE06": 5.64}}, "structure_in_r²SCAN+rVV10": {"about": "The atoms within 3.9 Å of the defect at the lowest of the wall's places, in Å from it.", "atoms": ["Zr 0.000 0.000 0.000", "O -0.940 0.889 -1.570", "O -1.319 -1.018 1.217", "O 1.741 -0.641 -1.012", "O 1.215 1.212 1.234", "O -0.827 -1.752 -1.057", "O 1.220 -1.487 1.194", "O -1.324 1.499 1.210", "O 1.604 1.917 -1.590", "Zr 2.414 -0.044 2.427", "Hf -0.102 -2.482 2.400", "Zr -2.517 -2.463 -0.016", "Zr 2.576 -2.467 -0.016", "O -3.373 -0.633 -1.017", "O 0.696 -0.745 3.452", "Zr -2.685 -0.037 2.421", "Zr 2.459 0.218 -2.653", "Hf -0.098 2.720 2.404", "Hf -0.094 2.527 -2.669", "O -0.813 3.444 -1.045", "Zr -2.520 2.731 -0.016", "Zr -2.644 0.217 -2.654", "Zr 2.579 2.735 -0.016", "Hf -0.092 -2.673 -2.669"]}, "run_times": ["r²SCAN+rVV10 relaxation of the unit cell in our DFT code, with starts or steps proposed by the learned potential PET-MAD, and its Berry phases, 2 runs (12 atoms): 55 to 88 s each on 8 vCPUs (AMD EPYC).", "r²SCAN+rVV10 relaxations and elastic bands of a clean wall in our DFT code, with starts or steps proposed by the learned potential PET-MAD and a rough term for long-range fields (108 atoms): 1,889 s on 16 vCPUs (AMD EPYC).", "r²SCAN+rVV10 single points in our DFT code, with a search for lower electronic states, 3 runs (108 to 216 atoms): 861 to 4,816 s each on 16 vCPUs (AMD EPYC 9755, Intel Xeon).", "r²SCAN+rVV10 relaxations and elastic bands of the clean wall in the defect's cell, in our DFT code, with starts or steps proposed by the learned potential PET-MAD (216 atoms): 2,765 s on 32 vCPUs (Intel Xeon).", "r²SCAN+rVV10 relaxations of the defect with the wall at one place, in our DFT code, with starts or steps proposed by the learned potential PET-MAD, 6 runs (216 atoms): 240 to 532 s each on 16 vCPUs (AMD EPYC, Intel Xeon).", "r²SCAN+rVV10 relaxations in our DFT code, where the defect's forms at the wall's places differed, from each other's: 6 s on 16 vCPUs (Intel Xeon).", "a search by the learned potential PET-MAD for forms of the defect with one anion moved far, and r²SCAN+rVV10 relaxations in our DFT code of any low ones, 6 runs: 99 to 237 s each on 16 vCPUs (AMD EPYC, Intel Xeon).", "r²SCAN+rVV10 elastic bands of one step of the wall, in our DFT code, with starts or steps proposed by the learned potential PET-MAD, 3 runs (216 atoms): 1,610 to 2,450 s each on 16 vCPUs (AMD EPYC, Intel Xeon).", "r²SCAN relaxation of the unit cell in our DFT code, with starts or steps proposed by the learned potential PET-MAD, and its Berry phases, 2 runs (12 atoms): 61 to 98 s each on 8 vCPUs (AMD EPYC).", "r²SCAN single points in our DFT code, with a search for lower electronic states, 2 runs (216 atoms): 1,818 to 2,932 s each on 16 vCPUs (AMD EPYC, Intel Xeon).", "PBEsol relaxation of the unit cell in our DFT code, with starts or steps proposed by the learned potential PET-MAD, and its Berry phases, 2 runs (12 atoms): 62 to 103 s each on 8 vCPUs (AMD EPYC).", "PBEsol single points in our DFT code, with a search for lower electronic states, 2 runs (216 atoms): 443 to 697 s each on 16 vCPUs (Intel Xeon).", "LDA relaxation of the unit cell in our DFT code, with starts or steps proposed by the learned potential PET-MAD, and its Berry phases, 2 runs (12 atoms): 55 to 106 s each on 8 vCPUs (AMD EPYC).", "LDA single points in our DFT code, with a search for lower electronic states, 2 runs (216 atoms): 330 to 1,538 s each on 16 vCPUs (AMD EPYC, Intel Xeon).", "HSE06 relaxation of the unit cell in our DFT code, with starts or steps proposed by the learned potential PET-MAD, 2 runs (12 atoms): 60 to 95 s each on 8 vCPUs (AMD EPYC).", "HSE06 single points in our DFT code, with a search for lower electronic states (216 atoms): 13,578 s on 32 vCPUs (Intel Xeon).", "HSE06 single points in our DFT code, with a search for lower electronic states (216 atoms): 247 s on one H100."]}